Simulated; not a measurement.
{"formula": "Sr2PdGa4Ge3", "space_group": "P-4m2", "property": "Bader charges", "method": {"name": "r²SCAN, with Bader's analysis of the density", "program": "our DFT code", "known_error": "In our tests on over 100 crystals, our DFT code's and VASP's mean charges of an element differed by 0.01 e in the median, and by about 0.3 e at most, in perchlorates, where our DFT code's match a calculation with all the electrons."}, "notes": ["Sites are numbered by element in the order of the structure's list, and are given only where an element's atoms differ by 0.05 e or more.", "A Bader charge is not an oxidation state: in a salt it's usually smaller, and in an alloy it also counts how the atoms share the space.", "Our own script averages the atoms' charges, and gives any maximum of the density on a bond between two like atoms of a non-metal or metalloid to those atoms.", "Electrons between the atoms, as in an electride, count as an atom's unless the density has a maximum there."], "structure": {"cell": {"a": 4.516, "c": 10.371}, "sites": [["Sr", "2g", 0, 0.5, 0.2435], ["Pd", "1a", 0, 0, 0], ["Ga", "1c", 0.5, 0.5, 0.5], ["Ga", "1d", 0, 0, 0.5], ["Ga", "2g", 0, 0.5, 0.8782], ["Ge", "1b", 0.5, 0.5, 0], ["Ge", "2g", 0, 0.5, 0.6293]], "relaxed_in": "r²SCAN", "starting_structure": "a calculated one from the Alexandria database"}, "values": {"mean_charges_e": {"Sr": 1.4, "Pd": -0.89, "Ga": 0.04, "Ge": -0.69}, "charges_of_unlike_sites_e": {"Ge1": -0.5, "Ge2": -0.79}, "mean_basin_volumes_Å3": {"Sr": 19.3, "Pd": 23.7, "Ga": 18.9, "Ge": 24.4}}, "ground_state": {"method": "r²SCAN", "program": "our DFT code", "energy_above_hull_meV_per_atom": 78, "magnetic_order": "none"}, "run_times": {"this_property": ["Our DFT code, r²SCAN single point with Bader charges (10 atoms, 432 k-points): 46 s on 4 vCPUs (AMD EPYC)."]}}